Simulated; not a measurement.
{"formula": "PtAu2Bi4", "space_group": "Cmmm", "property": "relaxed structure and formation energy", "method": {"name": "r²SCAN+rVV10", "program": "dft"}, "notes": ["A learned potential took the relaxation's first steps, and DFT finished it. No distortion of lower symmetry was looked for, except any that an order of spins or orbitals brings, so the crystal may be unstable against one.", "The values with spin–orbit coupling rest on a further run, with no atom moved. All the others leave it out. In our tests on four compounds of Pb, formation energies lay 0.12 eV per atom below measured enthalpies on average without the coupling, and 0.03 below with it.", "The hull is built from a list of measured and predicted phases of these elements, in the same method. Most of those were relaxed by a learned potential and then loosely by DFT, which in a few left the potential's cell as it was.", "In our tests the cohesive energies of 22 transition metals missed by 0.4 eV per atom on average, and a compound carries its elements' errors in proportion.", "Without spin–orbit coupling, which lowers free atoms of Tl, Pb, Bi and Po, the cohesive energy is too high.", "The states at the Fermi level are averaged over about 0.1 eV.", "A label such as Bi1 counts that element's sites, in the structure's order.", "The formation energy is relative to fcc Pt, fcc Au and rhombohedral Bi.", "Our list of phases has no other structure of this formula, so none was compared."], "values": {"formation_energy_eV_per_atom": -0.005, "energy_above_hull_meV_per_atom": 115, "cohesive_energy_eV_per_atom": 3.42, "band_gap_eV": 0.0, "states_at_fermi_level_per_eV_per_atom": 0.43, "unenhanced_sommerfeld_coefficient_mJ_per_K2_per_mol_of_atoms": 1.01, "density_g_per_cm3": 12.51, "volume_Å3_per_atom": 27.02, "magnetic_order": "none", "formation_energy_with_spin_orbit_eV_per_atom": 0.06, "band_gap_with_spin_orbit_eV": 0.0, "states_at_fermi_level_with_spin_orbit_per_eV_per_atom": 0.44, "dimensions_of_bonding": 3, "is_polar": false, "nearest_neighbours_Å": {"Au–Au": 2.76, "Au–Bi": 2.88, "Pt–Bi": 2.92}, "neighbours": {"Pt": "8 Bi (4 at 2.92 and 4 at 3.00 Å) [cube]", "Au": "2 Au at 2.76 Å and 5 Bi (2 at 2.88, 2 at 2.96 and 1 at 2.97 Å)", "Bi1": "2 Pt at 2.92 Å, 2 Au at 2.96 Å and 5 Bi (1 at 3.35 and 4 at 3.46 Å)", "Bi2": "3 Au (2 at 2.88 and 1 at 2.97 Å), 2 Pt at 3.00 Å and 5 Bi (1 at 3.33 and 4 at 3.46 Å)"}, "lowest_mixture_of_other_formulas": [{"formula": "AuBi", "space_group": "P6_3/mmc", "share_of_atoms": 0.571, "formation_energy_eV_per_atom": -0.004, "structure_is_from": "Alexandria"}, {"formula": "PtBi2", "space_group": "Pbca", "share_of_atoms": 0.429, "formation_energy_eV_per_atom": -0.274, "structure_is_from": "the Materials Project"}], "energy_above_that_mixture_meV_per_atom": 115}, "structure": {"cell": {"a": 4.794, "b": 15.796, "c": 4.995}, "sites": [["Pt", "2a", 0, 0, 0], ["Au", "4j", 0, 0.2932, 0.5], ["Bi", "4i", 0, 0.394, 0], ["Bi", "4j", 0, 0.1053, 0.5]], "relaxed_in": "r²SCAN+rVV10", "before_relaxation": {"source": "a calculated one from the Alexandria database", "space_group": "Cmmm", "cell": {"a": 4.834, "b": 16.175, "c": 5.063}, "sites": [["Pt", "2a", 0, 0, 0], ["Au", "4j", 0, 0.2931, 0.5], ["Bi", "4i", 0, 0.3952, 0], ["Bi", "4j", 0, 0.1043, 0.5]]}}, "notes_on_the_results": {"notes": ["No lower state came from starting with parallel spins."], "on_the_method": {"known_error": "On compounds with a large volume per atom in our tests, it missed measured formation enthalpies by 0.06 eV per atom and volumes by 1.7% on average. Its competing phases and elements may have used any of our builds. Put on one zero, their energies agreed within 0.13 meV per atom in nine of ten, but about one magnetic run in fifty ended in another state."}}, "run_times": {"relaxation_and_ground_state": ["The learned potential PET-MAD, first guess at the structure, which DFT may not use (7 atoms): 11 s on 4 vCPUs (Intel Xeon).", "r²SCAN+rVV10 single point, 5 runs (7 atoms): from 7 s (200 k-points, light settings) to 18 s (480 k-points) on 4 vCPUs (AMD EPYC), summing to 56 s.", "r²SCAN+rVV10 relaxation (7 atoms, 216 k-points, 6 steps): 12 s on 16 vCPUs (Intel Xeon).", "r²SCAN+rVV10 single point with band energies (7 atoms, 240 k-points, bands at 202 k-points): 16 s on 16 vCPUs (Intel Xeon).", "r²SCAN+rVV10 single point with density of states (7 atoms, 100 k-points, 800-point k-mesh for the density of states): 6 s on 16 vCPUs (AMD EPYC).", "r²SCAN+rVV10+SOC single point with density of states (7 atoms, 100 k-points, 800-point k-mesh for the density of states): 23 s on 16 vCPUs (Intel Xeon).", "Together these used 20 vCPU-minutes."]}}